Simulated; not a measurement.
{"formula": "Cs4K2Cd2O", "space_group": "C2/m", "property": "magnetic ground state among collinear orders", "method": {"name": "r²SCAN", "program": "dft", "known_error": "On metals with no moment on V to Ni or in an f shell in our tests, it told rightly whether a magnet has a net moment or is an antiferromagnet in 4 of 7, gave moments to 7 of 18 that have no magnetic order, and made weak magnets' moments several times too large. Its competing phases and elements may have used any of our builds. Put on one zero, their energies agreed within 0.13 meV per atom in nine of ten, but about one magnetic run in fifty ended in another state."}, "notes": ["The moments are spins alone, and a site's is that within a sphere whose radius is about 0.4 of its atom's shortest bond."], "caution": "Some of these results are doubtful; see the notes after them.", "structure": {"cell": {"a": 14.711, "b": 8.277, "c": 7.307, "beta": 100.79}, "sites": [["Cs", "8j", 0.0762, 0.2457, 0.7997], ["K", "4i", 0.1596, 0, 0.241], ["Cd", "4i", 0.32, 0, 0.715], ["O", "2a", 0, 0, 0]], "relaxed_in": "r²SCAN", "starting_structure": "a calculated one from the Alexandria database"}, "values": {"magnetic_order": "antiferromagnetic", "kind_of_order_is_decided_in_this_method": true, "net_moment_μB_per_formula_unit": 0.0, "site_moments_μB": {"Cd": [0.27, -0.27]}, "list_of_orders": [{"order": "the ground state's order (spins opposed in none of the Cd–Cd pairs at 5.37 Å, none at 6.09 Å and all at 6.47 Å)", "energy_meV_per_magnetic_atom": -45}, {"order": "spins opposed in none of the Cd–Cd pairs at 5.37 Å, all at 6.09 Å and all at 6.47 Å", "energy_meV_per_magnetic_atom": -19.4}, {"order": "spins opposed in all of the Cd–Cd pairs at 5.37 Å, all at 6.09 Å and none at 6.47 Å (0.2 μB on Cd)", "energy_meV_per_magnetic_atom": -4.0}, {"order": "parallel spins (0.1 μB on Cd)", "energy_meV_per_magnetic_atom": 0}]}, "ground_state": {"method": "r²SCAN", "program": "dft", "energy_above_hull_meV_per_atom": 84}, "notes_on_the_results": {"notes": ["By their coarse meshes of k-points, the list's energies can be several meV off.", "Spins are parallel out to 6.09 Å, and opposed in all of the Cd–Cd pairs at 6.47 Å and in all at 6.65 Å. Only some starts reach its moments, and DFT often gives such a metal moments that the real one lacks, so this one's may not be real.", "This is the lowest state found from 20 collinear starts. The list's distances and energies, per Cd, are from rougher runs with fewer k-points, on one structure close to the final one. With the two compared states relaxed and with the full k-points, this state lies 35 meV per Cd below parallel spins."]}}